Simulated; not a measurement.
{"formula": "CsErZnSe3", "space_group": "Cmcm", "property": "Raman spectrum", "method": {"name": "harmonic modes at Γ, from force constants by displacements in r²SCAN+rVV10, and Born charges and Raman tensors by perturbation theory in r²SCAN, with Placzek's formula for a powder's areas at 532 nm and 300 K, off resonance", "program": "Our DFT code, with our own scripts for the modes, their symmetries and their areas", "known_error": "In our tests on 40 insulators, half of 110 measured Raman lines were met within 1.4%, and nine in ten within 7%; the line of largest area was the one that is measured strongest in 8 of 10 crystals (whose spectra we took from memory), and no efficiency was set against a measured one."}, "notes": ["Strongest means of largest area. Widths aren't calculated, and a narrow line may stand taller.", "Only a few kinds of bond are examined in naming a mode's motion, so it may also stretch others.", "Our tests of these vibrations against measurement had no crystal with a partly filled 4f shell in the core.", "The remaining notes are on the crystal's structure and ground state.", "Er is calculated as trivalent, with its 4f electrons held in the core, so their moment and levels are left out. Its PAW file is pslibrary's, regenerated with an added f projector that was set by agreement with VASP.", "The gap in r²SCAN+rVV10 is usually too narrow, but the 4f levels that are left out, above all Pr's and Tb's, can really lie inside a wide gap, and make the real one narrower still."], "caution": "Some of these results are doubtful; see the notes after them.", "values": {"lines_allowed_by_symmetry": 15, "strongest_line_cm-1": 199, "strongest_line_percent_of_area": 24, "strongest_line_efficiency_1e-9_per_cm_per_sr": 170, "total_efficiency_1e-9_per_cm_per_sr": 720, "lines": [{"frequency_cm-1": 47, "symmetry": "B1g", "area_percent_of_strongest": null, "kinetic_energy_and_motion": "Cs 89%"}, {"frequency_cm-1": 52, "symmetry": "Ag", "area_percent_of_strongest": 71, "kinetic_energy_and_motion": "Cs 51%, Se 27%, Zn 22%"}, {"frequency_cm-1": 53, "symmetry": "B3g", "area_percent_of_strongest": 5, "kinetic_energy_and_motion": "Cs 99%"}, {"frequency_cm-1": 77, "symmetry": "B1g", "area_percent_of_strongest": 13, "kinetic_energy_and_motion": "Zn 52%, Se 38%"}, {"frequency_cm-1": 81, "symmetry": "Ag", "area_percent_of_strongest": 32, "kinetic_energy_and_motion": "Cs 48%, Se 31%, Zn 21%"}, {"frequency_cm-1": 87, "symmetry": "B3g", "area_percent_of_strongest": 38, "kinetic_energy_and_motion": "Se 64%, Zn 36%"}, {"frequency_cm-1": 127, "symmetry": "B2g", "area_percent_of_strongest": 44, "kinetic_energy_and_motion": "Se 100%"}, {"frequency_cm-1": 131, "symmetry": "B1g", "area_percent_of_strongest": "<1", "kinetic_energy_and_motion": "Se 95%"}, {"frequency_cm-1": 148, "symmetry": "B3g", "area_percent_of_strongest": "<1", "kinetic_energy_and_motion": "Se 96%"}, {"frequency_cm-1": 158, "symmetry": "B1g", "area_percent_of_strongest": "<1", "kinetic_energy_and_motion": "Se 60%, Zn 40%; stretches Zn–Se"}, {"frequency_cm-1": 159, "symmetry": "Ag", "area_percent_of_strongest": 13, "kinetic_energy_and_motion": "Se 98%"}, {"frequency_cm-1": 172, "symmetry": "Ag", "area_percent_of_strongest": 87, "kinetic_energy_and_motion": "Se 86%"}, {"frequency_cm-1": 190, "symmetry": "B3g", "area_percent_of_strongest": 4, "kinetic_energy_and_motion": "Se 100%"}, {"frequency_cm-1": 199, "symmetry": "Ag", "area_percent_of_strongest": 100, "kinetic_energy_and_motion": "Se 58%, Zn 42%; stretches Zn–Se"}, {"frequency_cm-1": 236, "symmetry": "B3g", "area_percent_of_strongest": 5, "kinetic_energy_and_motion": "Zn 61%, Se 39%; stretches Zn–Se"}], "optical_modes_by_where_symmetry_allows_them": {"Raman": "5Ag + 4B1g + B2g + 5B3g", "infrared": "6B1u + 6B2u + 4B3u", "neither Raman nor infrared": "2Au"}, "mean_electronic_permittivity": 5.06}, "structure": {"cell": {"a": 4.092, "b": 15.799, "c": 10.8}, "sites": [["Cs", "4c", 0, 0.2587, 0.25], ["Er", "4a", 0, 0, 0], ["Zn", "4c", 0, 0.5407, 0.25], ["Se", "4c", 0, 0.946, 0.25], ["Se", "8f", 0, 0.3817, 0.5564]], "relaxed_in": "r²SCAN+rVV10", "starting_structure": "a measured one from the Crystallography Open Database"}, "ground_state": {"method": "r²SCAN+rVV10", "program": "our DFT code", "energy_above_hull_meV_per_atom": 0, "magnetic_order_without_4f_moments": "none"}, "notes_on_the_results": {"notes": ["Its lines under 50 cm⁻¹ aren't counted among the strongest, in the shares or in the efficiencies. They lie close to the laser's own line, and their areas go nearly as the inverse square of an unsure frequency. As calculated, and in percent of the strongest line above 50 cm⁻¹, the area is 16 at 47 cm⁻¹.", "The line at 172 cm⁻¹ is 87% as strong as the strongest, so a small error could make them change places.", "In the vibration at 199 cm⁻¹, with the largest move of an atom taken as 0.1 Å, the first-order changes of length include −0.07 to +0.12 Å for Zn–Se (2.42 to 2.54 Å long, and changing most at 2.42), −0.01 to +0.03 Å for Er–Se (2.83 to 2.84 Å long) and −0.07 to +0.01 Å for Cs–Se (3.60 to 3.84 Å long, and changing most at 3.84).", "For the three strongest lines above 50 cm⁻¹, the sites with at least 15% of the kinetic energy are: Se2 (56%) and Zn (42%) in the Ag line at 199 cm⁻¹; Se1 (66%) and Se2 (20%) in the Ag line at 172 cm⁻¹; Cs (51%), Zn (22%) and Se1 (17%) in the Ag line at 52 cm⁻¹. An element's sites are numbered in the structure's order.", "With a least direct gap of only 2.63 eV in r²SCAN+rVV10, the Raman strengths are rough, and in our test a gap of 1.2 eV gave ZnO the wrong strongest line. They grow fast as a gap narrows, so any error in the gap shows in them, and a laser of 2.33 eV that is near the real gap, or above it, gives other strengths, by resonance.", "A separate calculation of its harmonic spectrum, by frozen waves, found no imaginary mode at its own wavevectors."]}, "run_times": {"this_property": ["Our DFT code, r²SCAN+rVV10 finite-difference Γ-point phonons with their ground state (12 atoms, 81 k-points): 7.8 min on 16 vCPUs (AMD EPYC).", "Our DFT code, r²SCAN DFPT permittivity and Born charges with their ground state (12 atoms, 81 k-points, 768-point k-mesh for the field's response in a reduced basis): 7.6 min on 16 vCPUs (Intel Xeon).", "Our DFT code, r²SCAN DFPT Raman tensors and χ⁽²⁾ with their ground state (12 atoms, 108 k-points, 1,176-point k-mesh for the field's response in a reduced basis): 2.4 h on 32 vCPUs (Intel Xeon).", "Together these used 81 vCPU-hours."]}}